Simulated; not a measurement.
{"formula": "Ag6W3O8(TeO3)4", "space_group": "C2/c", "property": "point defect", "of": {"defect": "interstitial H"}, "method": {"name": "r²SCAN supercell at one k-point, searched from several starting structures in PBEsol, corrected for its size, and set against HSE06's band edges", "program": "VASP 6.6.1, with our DFT code for the band edges and the permittivity, and pydefect 0.10.1 for the correction"}, "notes": ["Charges from +1 to −1 were calculated, in a supercell of 132 atoms whose images lie 11.7 Å apart. There, at one mean-value k-point, away from Γ, VASP relaxed eleven defect structures with PBEsol, and then, with r²SCAN, the best at each charge that the defect held. A relaxation stops, often at its first step in the second functional, once it is predicted to gain under 4 meV more in the first or 8 meV in the second, and that gain is counted. One that runs out of steps may have up to 50 meV left. The size correction (after Kumagai and Oba) uses a static permittivity of 17 to 28 by axis.", "Only its likeliest places were calculated, so a lower one may have been missed. Only the nearest neighbours are listed, so longer bonds may be left out. In such a compound of W, HSE06's gap may be too wide as well as too narrow, and the levels' depths err with it. The edges' error also passes into the formation energies of charged states, and of those with a shallow or localised carrier.", "The remaining notes are on the crystal's structure and ground state.", "r²SCAN puts Cu's and Ag's filled d levels too high, so such a compound's gap is typically 0.8 to 1.5 eV too narrow, and can close.", "With spin–orbit coupling a gap in r²SCAN is usually too narrow, so it needn't be nearer the real one than the gap without."], "caution": "The crystal's structure or ground state is in some doubt; see the notes after the results.", "values": {"host_band_gap_eV": 3.89, "stable_charges": [1, -1], "transition_levels": [{"charges": "+1/-1", "above_valence_band_eV": 2.79, "below_conduction_band_eV": 1.1}], "formation_energy_with_fermi_level_at_valence_band_top_eV": {"+1": -1.17, "-1": 4.41}, "formation_energy_with_fermi_level_in_mid_gap_eV": 0.77, "growth_for_these_energies": {"chemical_potentials_from_elements_at_0_K_eV": {"H": -1.16}, "in_equilibrium_with": ["the phases into which the crystal would decompose, in its place", "solid WO₃ from the Materials Project", "solid Ag₁₃O₆Te (structure by analogy)", "solid AgTeO₃ from the Materials Project", "solid Ag₂WTe₄O₁₂ (structure by analogy)", "solid H₆TeO₆ from the Materials Project"]}}, "structure": {"cell": {"a": 29.822, "b": 6.733, "c": 9.532, "beta": 91.77}, "sites": [["Ag", "8f", 0.0289, 0.1014, 0.4054], ["Ag", "8f", 0.1062, 0.15, 0.7025], ["Ag", "8f", 0.1846, 0.1819, 0.9814], ["W", "4e", 0, 0.5645, 0.25], ["W", "8f", 0.1648, 0.3074, 0.344], ["Te", "8f", 0.08, 0.3584, 0.037], ["Te", "8f", 0.2293, 0.3687, 0.6455], ["O", "8f", 0.0296, 0.3053, 0.1482], ["O", "8f", 0.0329, 0.2726, 0.6518], ["O", "8f", 0.0463, 0.4968, 0.8893], ["O", "8f", 0.0828, 0.1156, 0.9465], ["O", "8f", 0.1248, 0.1861, 0.2304], ["O", "8f", 0.1473, 0.4392, 0.8369], ["O", "8f", 0.1499, 0.2374, 0.5163], ["O", "8f", 0.2075, 0.367, 0.1743], ["O", "8f", 0.2091, 0.0567, 0.336], ["O", "8f", 0.2278, 0.4119, 0.4474]], "relaxed_in": "r²SCAN", "starting_structure": "a measured one from the Crystallography Open Database"}, "ground_state": {"method": "r²SCAN", "program": "our DFT code", "energy_above_hull_meV_per_atom": 10, "magnetic_order": "none"}, "notes_on_the_results": {"notes": ["Aligned by the mean electrostatic potential, HSE06's valence-band top lies 0.78 eV below r²SCAN's, and its conduction-band bottom 0.37 eV above r²SCAN's, whose gap is 2.73 eV with the supercell's settings. These values leave out spin–orbit coupling, which narrows the ground state's gap by 0.11 eV. Unless it is said below, a deep level stays put while those edges move, so its depth changes by that edge's shift.", "The level (+1/−1) takes more than one electron at once (negative U), and there the charge 0 lies 0.20 eV higher with its electron self-trapped (and its self-interaction taken out).", "At a charge of +1, it has 1 O at 1.01 Å. At a charge of −1, it has 1 O at 1.01 Å, and 2 Ag atoms have moved 0.7 to 0.9 Å off their sites.", "By these energies the crystal can't form from O₂ at 1000 K and 1 bar (−1.10 eV for O), so, of the growths that its competing phases allow, the one that needs the least of that gas is taken, whether or not it is the best. These energies put the crystal 10 meV per atom above its competing phases of other formulas, which is within the functional's error, so it is taken as level with them, which narrows the chemical potentials' range or fixes them. From H₂ gas at 1000 K and 1 bar, whatever else that would form, H⁺ costs −1.62 eV with the Fermi level at the valence-band top.", "The following capture's numbers are only for information, and aren't settled, since one of its two states is never stable. At a charge of 0 the defect can capture a hole from the valence-band top, which frees 2.99 eV. The atoms then move, by 12.0 amu^½ Å in mass-weighted distance, and give 1.45 eV to phonons, so the emission peaks at 1.54 eV. Of that relaxation, 0.24 eV is the correction for the cell's size, mostly for the ions' polarisation beyond it. The motion and its forces are only those within the cell. By the forces that set off that motion, the phonons' mean energy is 37 meV, and so the Huang–Rhys factor is 39. That makes the band 0.55 eV wide at half its height in the cold, and 0.70 eV at 300 K. The two states' parabolas cross 0.41 eV up, which is the classical barrier to capture without light. Any error in HSE06's gap passes into these energies. This capture is at the level (+1/0), 2.99 eV above the valence-band top and 0.90 eV below the conduction-band bottom. That isn't among the levels above, since the state at a charge of 0 misses being stable by 0.20 eV where it comes nearest. In that state the electron traps itself. 38% of its orbital is on one Te, with 12% on one O and 12% on one Ag nearby. The Te's 4 bonds to O, of 1.90 to 2.47 Å, lengthen by between 0.01 and 0.42 Å. The Te moves 0.31 Å relative to those neighbours. Two other bonds of 2.48 Å, each between one O and one Te, shorten by between 0.17 and 0.26 Å. Farther out, two Ag at 3.55 Å move most, by 0.49 to 0.56 Å.", "In r²SCAN the lowest state at a charge of −1 came from the proton's own structure, and lies 0.43 eV below the best from the other starting structures. From +1 to that state the H stays bonded to O, and one Te–O bond lengthens from 1.91 to 2.85 Å.", "H is bonded at −1 as it is at +1, so it isn't a hydride there, and the two electrons are on the host.", "With the Fermi level at the valence-band top, the formation energy is 1.82 eV at a charge of 0. By these runs that charge is never stable.", "Steam and hydrogen's other gaseous compounds are counted only as solids at 0 K, so in a crystal that hydrogen reduces easily the true formation energy is higher. With the Fermi level less than 1.17 eV above the valence-band top its energy is below zero, so it would form until it had pushed the Fermi level back.", "The remaining notes are on the crystal's structure and ground state.", "The ground state's band edges weren't searched for again with spin–orbit coupling, so its gap with that may be too wide."], "on_the_method": {"known_error": "This sort of defect wasn't checked systematically, but donors' levels deeper than 0.1 eV were 0.4 eV from measured ones on average, and anion vacancies' 0.6 eV; formation energies were 0.5 eV off for Schottky and Frenkel pairs, nearly all in halides, and a like calculation of neutral oxygen vacancies was 0.8 eV off."}}, "run_times": {"this_property": ["Our DFT code, r²SCAN single point (66 atoms, 15 k-points): 19 s on 16 vCPUs (AMD EPYC).", "Our DFT code, HSE06 single point with band energies (66 atoms, 6 k-points, bands at 5 k-points): 8.6 min on 32 vCPUs (AMD EPYC).", "Our DFT code, r²SCAN single point with band energies (66 atoms, 25 k-points, bands at 4 k-points): 22 s on 16 vCPUs (AMD EPYC).", "Our DFT code, r²SCAN DFPT Γ-point phonons, permittivity and Born charges with their ground state (66 atoms, 25 k-points, further k-points of its own for the field's response): 34 min on 16 vCPUs (AMD EPYC).", "pydefect, finite-size charge corrections, 18 runs: 2 to 6 s each on 4 vCPUs (AMD EPYC), summing to 50 s.", "Its runs, timed or not, include those on the perfect crystal, and any on an element, but not those behind its hull of competing phases."]}}